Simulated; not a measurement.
{"material": "amorphous SiO₂/largely crystalline HfO₂ with an oxide layer of 50% Lu and 50% Yb", "family": "dipole layers between amorphous silica and largely crystalline hafnia", "design": {"dopant": "Lu", "codopant": "Yb", "share": 50}, "added_cations_1e14_per_cm2": {"Lu": 3.63, "Yb": 3.63}, "method": "Learned potentials made this structure. NEP89 quenched the two films, and PET-MAD relaxed them, and then, with every mass set to 25 u, melted the middle of the stack at 5000 K, held it at 3200 K for 4.5 ps, cooled it to 1400 K in 9 ps and then to 100 K, and relaxed it. r²SCAN in VASP at 420 eV (PAW, Γ point, dipole correction) then relaxed it for up to 12 steps, towards 0.12 eV/Å. Atoms tagged 0 stayed where the potentials put them, and those tagged 2 moved as one body. A threshold shift is the vacuum step of a blank, which is the same stack with a layer of HfO₂, less this stack's. The learned potential is poor for open 4f shells, so it melted Lu in place of Yb, and only the DFT relaxation tells the two apart. There Yb is trivalent, with its 4f electrons held in the core, so their levels are left out of the gap. Our DFT code has no PAW file of Eu, Gd or Yb with 4f in the core, so VASP calculated these cells. The undoped ones are our DFT code's.", "check_against_measurements": "This method missed its check: for six elements, differences between mean shifts were 0.32 V off, where 0.25 was allowed and predicting no change gives 0.44. That supports a large change's direction, and not its size. The other quantities are unchecked. No measured shift was compared for Lu. No measured shift was compared for Yb.", "limits": "There is no silicon channel, gate metal or fixed charge, and the layer was put at the interface by hand. The potentials have no explicit long-range electrostatics. PET-MAD's energies favour large dipoles more than r²SCAN's do, so it probably exaggerates differences between layers. The slab's free faces can set its gap. The melt's height is fixed by an assumed volume for each oxide, which the added thickness mostly repeats.", "note": "This is one small glass. Its step scatters from glass to glass by 0.6 to 1.2 V, depending on the layer, so only the mean of many is a prediction. A state's shares are of its weight inside VASP's PAW spheres, and another division would give other shares.", "zero_of_the_shifts": "The blank only adds HfO₂ to HfO₂, which should shift nothing, yet its vacuum step lies 0.26 ± 0.05 V from that of the stack with no layer, for an unknown cause. So the zero of these shifts is unsure by about that much, and those from the blank were mostly more negative than the measured ones.", "threshold_shift_of_all_cells_V": {"mean": -0.288, "standard_error": 0.083, "cells": 128, "mean_from_the_stack_with_no_layer": -0.023}, "r2SCAN": {"vacuum_step_hafnia_less_silica_eV": -0.994, "slab_gap_eV": 4.272, "highest_filled_state_shares": {"O": 0.91, "Si": 0.0, "Hf": 0.06, "Yb": 0.02, "Lu": 0.01}, "lowest_empty_state_shares": {"O": 0.14, "Si": 0.0, "Hf": 0.86, "Yb": 0.0, "Lu": 0.0}, "threshold_shift_V": -0.591, "largest_force_left_eV_per_angstrom": 0.338, "dopants": {"Lu": {"effective_coordination_number": 5.7, "oxygen_bond_angstrom": 2.208, "share_of_its_oxygens_on_Si": 0.5, "share_of_its_oxygens_on_Hf": 0.65}, "Yb": {"effective_coordination_number": 5.19, "oxygen_bond_angstrom": 2.223, "share_of_its_oxygens_on_Si": 0.74, "share_of_its_oxygens_on_Hf": 0.37}}, "Si_O_Si_bridges": 39, "oxygens_on_one_Si": 19, "O_O_bonds": 0}, "structure_from_the_learned_potentials": {"cell_angstrom": [10.5, 10.5, 29.0], "elements": "O O Si O O O O Si O O O Si O O O Si O Si Si O O O O O O O Si O Si Si O O O Si O O Si O Si O Si O O O O Si O O Si O Si O O O O Si O O Si O O Si Si O O Si Si O Si Si O O O Hf O Hf O Hf Hf Hf Hf Hf O O O O O Hf O O O O O O O Hf O Hf O Hf O Hf O O Hf O Hf O Hf O O O Hf O O O O Hf O O O O O Hf O Hf Hf O O O Hf O Hf O O O O Hf O Hf O O O O O Yb Lu O O O O O O Yb O Lu Yb Lu O O Lu O Yb O", "tags": "01110110011110011111010011011001010100000110011000001100011110110000110111122212122222121112121122212221112212111122212212121121121111112222212111111111111111111111", "positions_angstrom": [[8.967, 6.445, 8.44], [0.943, 9.409, 11.826], [1.718, 0.457, 16.383], [5.02, 6.849, 9.937], [9.405, 0.626, 8.326], [7.682, 4.669, 12.812], [9.265, 4.811, 10.584], [9.169, 3.607, 6.571], [5.308, 5.463, 5.613], [3.818, 2.441, 13.077], [2.749, 7.418, 11.525], [2.483, 8.977, 11.537], [5.566, 9.331, 10.766], [7.286, 8.563, 8.204], [1.901, 3.538, 7.853], [0.093, 0.199, 12.222], [7.371, 0.364, 9.836], [2.027, 4.327, 9.27], [8.959, 0.047, 9.728], [2.842, 9.66, 10.08], [4.008, 9.13, 7.693], [3.597, 4.805, 9.448], [6.119, 5.39, 8.045], [0.86, 5.498, 9.114], [6.328, 2.699, 13.53], [10.11, 3.702, 12.993], [3.455, 10.267, 8.689], [9.577, 6.345, 12.733], [3.765, 9.99, 14.35], [6.698, 5.622, 6.493], [3.082, 10.198, 5.531], [9.802, 0.739, 10.905], [2.336, 0.606, 7.865], [8.727, 9.605, 14.55], [7.866, 4.524, 6.146], [0.312, 0.31, 15.697], [9.377, 0.523, 6.7], [7.292, 7.122, 6.138], [1.704, 3.716, 6.251], [3.676, 7.601, 5.398], [1.979, 0.696, 6.27], [3.246, 9.602, 12.887], [9.41, 10.352, 13.275], [3.804, 6.419, 7.577], [4.608, 0.813, 9.211], [5.218, 2.763, 12.268], [0.85, 1.365, 13.029], [8.884, 2.026, 6.247], [8.414, 7.812, 9.115], [9.402, 3.874, 8.157], [4.685, 5.792, 8.768], [0.396, 0.261, 6.122], [1.765, 3.516, 10.612], [3.154, 3.252, 15.808], [2.661, 4.949, 5.688], [9.754, 5.168, 9.061], [0.123, 4.007, 5.889], [0.281, 3.5, 15.891], [7.036, 4.094, 14.255], [5.504, 4.387, 14.93], [7.538, 7.471, 10.5], [7.172, 8.71, 6.57], [9.264, 4.853, 12.227], [5.673, 1.514, 11.378], [8.358, 9.813, 6.201], [4.127, 9.036, 6.076], [3.829, 6.07, 5.994], [2.122, 2.226, 5.694], [5.969, 7.769, 10.871], [5.808, 0.376, 10.271], [5.762, 9.239, 5.904], [9.409, 8.959, 9.631], [6.68, 7.769, 16.47], [5.717, 5.352, 19.511], [9.111, 6.778, 17.89], [3.813, 9.352, 22.068], [0.311, 5.471, 23.548], [2.06, 1.516, 23.171], [4.64, 2.36, 15.024], [7.308, 4.108, 22.078], [5.712, 5.983, 16.34], [2.061, 6.768, 23.176], [9.051, 5.519, 21.596], [7.313, 7.916, 23.602], [9.049, 0.268, 21.585], [0.311, 7.914, 23.598], [2.51, 5.032, 13.677], [0.31, 4.105, 22.073], [7.313, 9.601, 19.97], [9.037, 4.174, 17.874], [7.026, 1.556, 19.113], [5.564, 8.238, 21.787], [9.497, 8.353, 15.196], [2.06, 5.518, 21.592], [0.301, 9.669, 19.886], [7.403, 2.676, 17.516], [7.308, 2.663, 23.6], [7.31, 9.354, 22.068], [9.057, 2.992, 21.784], [8.895, 5.475, 19.462], [9.06, 8.238, 21.784], [0.31, 9.353, 22.069], [7.305, 0.221, 23.542], [7.312, 6.751, 19.756], [7.298, 8.232, 18.372], [2.003, 7.211, 18.553], [9.056, 1.518, 23.17], [5.559, 2.992, 21.786], [2.058, 0.402, 19.437], [5.562, 5.52, 21.594], [1.971, 9.652, 17.394], [5.102, 0.401, 14.262], [0.34, 3.001, 18.061], [3.771, 1.495, 19.417], [3.812, 0.218, 23.541], [2.062, 2.989, 21.781], [0.311, 2.662, 23.593], [9.144, 0.342, 19.381], [5.558, 0.269, 21.582], [3.811, 7.913, 23.598], [0.268, 4.575, 19.865], [2.061, 8.239, 21.784], [3.74, 6.248, 16.221], [5.562, 6.767, 23.181], [3.689, 9.47, 19.85], [2.103, 5.503, 19.421], [5.558, 1.514, 23.171], [6.264, 4.526, 17.645], [7.374, 4.204, 19.972], [0.302, 0.221, 23.541], [5.378, 0.391, 19.495], [0.371, 1.706, 19.658], [2.215, 4.998, 15.715], [9.195, 1.684, 17.722], [0.697, 6.348, 16.012], [3.868, 4.641, 19.91], [7.307, 5.472, 23.558], [9.059, 6.769, 23.18], [3.807, 2.661, 23.6], [3.811, 4.105, 22.075], [2.058, 0.266, 21.588], [5.626, 9.615, 17.917], [3.81, 5.471, 23.55], [1.824, 4.419, 17.819], [5.045, 4.212, 11.655], [3.918, 5.894, 12.269], [0.08, 8.214, 17.047], [7.312, 8.992, 14.006], [8.076, 3.341, 15.333], [5.749, 7.154, 12.364], [8.205, 0.378, 15.424], [4.143, 8.873, 15.46], [1.766, 1.568, 17.558], [9.409, 5.264, 16.025], [7.456, 5.731, 15.027], [6.252, 9.955, 15.779], [7.733, 7.051, 13.349], [1.762, 3.234, 12.626], [2.871, 0.609, 15.233], [5.187, 6.849, 18.333], [3.688, 8.253, 17.63], [5.94, 1.731, 16.501], [9.756, 1.926, 14.703], [8.889, 9.408, 17.952]]}, "structure_after_r2SCAN": {"cell_angstrom": [10.5, 10.5, 29.0], "elements": "O O Si O O O O Si O O O Si O O O Si O Si Si O O O O O O O Si O Si Si O O O Si O O Si O Si O Si O O O O Si O O Si O Si O O O O Si O O Si O O Si Si O O Si Si O Si Si O O O Hf O Hf O Hf Hf Hf Hf Hf O O O O O Hf O O O O O O O Hf O Hf O Hf O Hf O O Hf O Hf O Hf O O O Hf O O O O Hf O O O O O Hf O Hf Hf O O O Hf O Hf O O O O Hf O Hf O O O O O Yb Lu O O O O O O Yb O Lu Yb Lu O O Lu O Yb O", "tags": "01110110011110011111010011011001010100000110011000001100011110110000110111122212122222121112121122212221112212111122212212121121121111112222212111111111111111111111", "positions_angstrom": [[8.967, 6.445, 8.44], [0.918, 9.285, 11.754], [1.736, 0.589, 16.177], [5.04, 6.905, 9.859], [9.405, 0.626, 8.326], [7.635, 4.652, 12.611], [9.302, 4.928, 10.613], [9.169, 3.607, 6.571], [5.308, 5.463, 5.613], [3.845, 2.522, 12.876], [2.771, 7.376, 11.416], [2.472, 8.924, 11.468], [5.55, 9.352, 10.762], [7.286, 8.563, 8.204], [1.901, 3.538, 7.853], [0.137, 0.122, 12.164], [7.398, 0.299, 9.814], [2.017, 4.328, 9.267], [8.989, 0.03, 9.721], [2.825, 9.654, 10.046], [4.008, 9.13, 7.693], [3.567, 4.86, 9.482], [6.119, 5.39, 8.045], [0.86, 5.498, 9.114], [6.324, 2.725, 13.42], [10.008, 3.394, 12.804], [3.455, 10.267, 8.689], [9.647, 6.004, 13.129], [3.787, 10.044, 14.204], [6.698, 5.622, 6.493], [3.082, 10.198, 5.531], [9.861, 0.725, 10.863], [2.336, 0.606, 7.865], [8.77, 9.552, 14.462], [7.866, 4.524, 6.146], [0.334, 0.366, 15.509], [9.377, 0.523, 6.7], [7.292, 7.122, 6.138], [1.704, 3.716, 6.251], [3.676, 7.601, 5.398], [1.979, 0.696, 6.27], [3.237, 9.577, 12.784], [9.421, 10.219, 13.14], [3.804, 6.419, 7.577], [4.608, 0.813, 9.211], [5.275, 2.81, 12.116], [0.944, 1.232, 12.969], [8.884, 2.026, 6.247], [8.414, 7.812, 9.115], [9.402, 3.874, 8.157], [4.685, 5.792, 8.768], [0.396, 0.261, 6.122], [1.756, 3.488, 10.583], [3.109, 3.321, 15.525], [2.661, 4.949, 5.688], [9.754, 5.168, 9.061], [0.123, 4.007, 5.889], [0.264, 3.667, 15.606], [6.97, 4.175, 14.085], [5.428, 4.448, 14.706], [7.541, 7.5, 10.543], [7.172, 8.71, 6.57], [9.259, 4.693, 12.236], [5.775, 1.548, 11.287], [8.358, 9.813, 6.201], [4.127, 9.036, 6.076], [3.829, 6.07, 5.994], [2.122, 2.226, 5.694], [5.928, 7.794, 10.849], [5.836, 0.376, 10.231], [5.762, 9.239, 5.904], [9.434, 8.936, 9.62], [6.685, 7.82, 16.343], [5.666, 5.417, 19.194], [9.207, 7.022, 17.798], [3.803, 9.474, 21.742], [0.302, 5.593, 23.221], [2.05, 1.637, 22.845], [4.62, 2.4, 14.855], [7.299, 4.23, 21.752], [5.638, 6.095, 16.077], [2.052, 6.89, 22.85], [9.041, 5.64, 21.27], [7.303, 8.038, 23.276], [9.039, 0.389, 21.258], [0.301, 8.036, 23.272], [2.377, 5.003, 13.414], [0.301, 4.227, 21.747], [7.329, 9.705, 19.686], [9.026, 4.399, 17.532], [7.123, 1.64, 18.859], [5.554, 8.36, 21.461], [9.548, 8.336, 15.158], [2.05, 5.639, 21.266], [0.328, 9.809, 19.594], [7.392, 2.854, 17.277], [7.298, 2.785, 23.274], [7.3, 9.476, 21.742], [9.048, 3.114, 21.458], [8.874, 5.594, 19.164], [9.05, 8.36, 21.458], [0.3, 9.475, 21.743], [7.295, 0.343, 23.216], [7.222, 6.816, 19.387], [7.455, 8.364, 18.119], [2.017, 7.352, 18.282], [9.047, 1.639, 22.844], [5.549, 3.113, 21.46], [2.044, 0.574, 19.148], [5.552, 5.642, 21.268], [2.029, 9.829, 17.226], [5.128, 0.446, 14.067], [0.314, 3.199, 17.749], [3.808, 1.583, 19.085], [3.802, 0.34, 23.215], [2.052, 3.11, 21.455], [0.301, 2.783, 23.267], [9.152, 0.531, 19.066], [5.548, 0.39, 21.256], [3.801, 8.034, 23.272], [0.268, 4.702, 19.543], [2.051, 8.36, 21.458], [3.721, 6.332, 15.763], [5.552, 6.889, 22.854], [3.718, 9.587, 19.552], [2.115, 5.621, 19.117], [5.549, 1.636, 22.845], [6.203, 4.612, 17.351], [7.36, 4.288, 19.644], [0.293, 0.342, 23.214], [5.428, 0.508, 19.184], [0.334, 1.858, 19.342], [2.198, 5.083, 15.456], [9.203, 1.886, 17.357], [0.755, 6.463, 15.885], [3.834, 4.69, 19.644], [7.298, 5.593, 23.232], [9.05, 6.89, 22.854], [3.798, 2.782, 23.274], [3.801, 4.226, 21.748], [2.048, 0.387, 21.262], [5.677, 9.708, 17.676], [3.801, 5.592, 23.224], [1.871, 4.525, 17.541], [5.203, 4.246, 11.456], [3.893, 5.799, 12.132], [0.233, 8.3, 16.979], [7.356, 8.908, 13.913], [8.034, 3.453, 15.161], [5.695, 7.144, 12.315], [8.204, 0.366, 15.247], [4.188, 8.965, 15.336], [1.737, 1.747, 17.298], [9.448, 5.511, 15.582], [7.34, 5.833, 14.766], [6.264, 10.001, 15.575], [7.759, 7.057, 13.061], [1.746, 3.112, 12.567], [2.926, 0.706, 15.059], [4.93, 6.8, 18.034], [3.747, 8.461, 17.503], [5.945, 1.83, 16.325], [9.687, 1.954, 14.621], [8.971, 9.6, 17.692]]}, "run_times": ["melt and quench of 2 cells with the learned potential PET-MAD, 64 runs (164 atoms): 2,031 to 5,452 s each on 4 vCPUs (AMD EPYC, Intel Xeon).", "r²SCAN relaxation in VASP, 128 runs (164 atoms): 2,058 to 8,592 s each on 16 vCPUs (AMD EPYC, Intel Xeon).", "HSE06 single point in VASP, 4 runs (164 atoms): 1,301 to 2,022 s each on 16 vCPUs (AMD EPYC, Intel Xeon)."]}